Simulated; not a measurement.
{"formula": "AuO(OH)", "space_group": "P-1", "property": "effective masses", "method": {"name": "r²SCAN without spin–orbit coupling or phonons, as the bare bands' conductivity masses, averaged over each edge's carriers at 300 K", "program": "The DFT code and BoltzTraP2 26.3.1", "known_error": "We have no test on the edges of a gap that may lie between d levels, whose masses depend strongly on the functional."}, "notes": ["A carrier's mass is the harmonic mean over directions.", "The distance to the next band is the least at one k-point, among the states within 0.1 eV of the edge.", "Spin–orbit coupling on its heavy atoms can change the masses markedly.", "Coordinates of k are in the reciprocal axes of the conventional cell."], "caution": "Some of these results are doubtful; see the notes after them.", "values": {"electron_mass_mₑ": 1.1, "electron_masses_by_direction_mₑ": {"at 9° from [111]": 0.66, "at 11° from [01−1]": 1.3, "at 15° from a": 2.2}, "electron_density_of_states_mass_mₑ": 1.9, "effective_density_of_conduction_states_at_300_K_per_cm3": 6.5e+19, "conduction_bottom_at": "near k = (0.11, 0.33, 0.22)", "distance_to_the_next_conduction_band_eV": 1.23, "hole_mass_mₑ": 1.5, "hole_masses_by_direction_mₑ": {"at 24° from [101]": 0.9, "at 11° from [11−1]": 1.8, "at 11° from [011]": 3.2}, "hole_density_of_states_mass_mₑ": 1.7, "effective_density_of_valence_states_at_300_K_per_cm3": 5.4e+19, "valence_top_at": "Γ", "distance_to_the_next_valence_band_eV": 1.01}, "structure": {"cell": {"a": 4.085, "b": 4.625, "c": 5.393, "alpha": 91.59, "beta": 90.8, "gamma": 113.4}, "sites": [["Au", "1a", 0, 0, 0], ["Au", "1f", 0.5, 0, 0.5], ["O", "2i", 0.0558, 0.7765, 0.297], ["O", "2i", 0.2487, 0.7829, 0.8002], ["H", "2i", 0.0826, 0.5389, 0.7523]], "relaxed_in": "r²SCAN", "starting_structure": "a calculated one from the Materials Project"}, "ground_state": {"method": "r²SCAN", "program": "dft", "energy_above_hull_meV_per_atom": 18, "magnetic_order": "none"}, "notes_on_the_results": {"notes": ["The gap of these bands, 1.07 eV, is well under HSE06's with spin–orbit coupling, 2.41, so their edges may be other states than the real ones, or have other shapes.", "The remaining notes are on the crystal's structure and ground state.", "Learned potentials relaxed some other structures of this formula and put them higher, and DFT didn't calculate them, so one may still be lower.", "In our tests on compounds of Rh, Ir, Pd, Pt or Au with oxygen or a halogen, so narrow a gap in r²SCAN was typically 45 to 65% narrower than HSE06's, which may itself be too wide."]}, "run_times": {"this_property": ["r²SCAN single point with band energies, 5 runs (8 atoms, 120 k-points): from 3 s (bands at 265 k-points) to 13 s (bands at 295 k-points) on 16 vCPUs, summing to 38 s.", "r²SCAN single point with band energies (8 atoms, 120 k-points, bands at 1 k-point): 8 s on 4 vCPUs (Intel Xeon).", "BoltzTraP2, band interpolation and Boltzmann transport (8 atoms, 2 bands, 810 irreducible k-points): 19 s on 4 vCPUs (AMD EPYC).", "Together these used 12 vCPU-minutes."]}}